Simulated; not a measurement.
{"formula": "TlHgIrF6", "space_group": "P-31c", "property": "orbital make-up of the electronic states", "method": {"name": "r²SCAN, with Löwdin's projections of the states", "program": "our DFT code", "known_error": "In our tests on 61 crystals, our DFT code and VASP agreed within 0.05 eV on a centre and 1 point on a share nine times in ten, but another choice of orbitals often changes a share by 10 to 60% of itself, and typically moves a centre by 0.1 eV, or by 0.3 for an early metal's d and 0.7 for a metal's p."}, "notes": ["Our DFT code projects the states on free atoms' orbitals, made orthogonal by Löwdin's method, and our own script averages over energy, so counts and shares are approximate.", "A shell's centre is the mean energy of the middle 80% of its filled states, over all its element's atoms, and its marks are the means around their 10% and 90% points. Its count includes its share of the bonds, so a formally empty shell has one too.", "What a shell has below the lowest energy that is counted, as in the 2s bands of N, O and F, is left out, so its count can be short.", "Energies are from the valence-band top, and states are counted down to −12 eV, or −17 for Tl 6s and Hg 5d. A shell may have gaps between its marks, so its centre is a mean and needn't be a level. Weight in a distant band can pull a mark far out, and the centre too.", "The shares of the highest filled and the lowest empty state are means over any states that are degenerate with them. Those within 0.3 eV can differ, since a flatter band nearby can outweigh that state.", "These states are calculated without spin–orbit coupling, which would split Hg 5d, Ir 5d and Tl 6p.", "The remaining notes are on the crystal's structure and ground state.", "In our tests on compounds of Rh, Ir, Pd, Pt or Au with oxygen or a halogen, the gap in r²SCAN was typically 30 to 50% narrower than HSE06's, which may itself be too wide.", "With spin–orbit coupling a gap in r²SCAN is usually too narrow, so it needn't be nearer the real one than the gap without."], "caution": "Some of these results are doubtful; see the notes after them.", "values": {"filled_shells": {"Tl 6s": {"electrons_per_atom": 1.9, "centre_eV": -3.26, "lower_mark_eV": -6.5, "upper_mark_eV": -2.2}, "Tl 6p": {"electrons_per_atom": 0.3, "centre_eV": -5.21, "lower_mark_eV": -7.1, "upper_mark_eV": -1.7}, "Hg 5d": {"electrons_per_atom": 9.9, "centre_eV": -6.0, "lower_mark_eV": -7.3, "upper_mark_eV": -3.7}, "Ir 5d": {"electrons_per_atom": 6.9, "centre_eV": -2.0, "lower_mark_eV": -7.0, "upper_mark_eV": -0.1}, "F 2p": {"electrons_per_atom": 5.6, "centre_eV": -5.16, "lower_mark_eV": -7.1, "upper_mark_eV": -3.2}}, "shares_within_0.3_eV_of_the_valence_band_top_percent": {"Ir 5d": 75, "F 2p": 22, "Tl 6p": 1, "the rest": 1}, "shares_within_0.3_eV_of_the_conduction_band_bottom_percent": {"F 2p": 23, "Ir 5d": 10, "Tl 6p": 10, "Tl 6s": 1, "the rest": 56}, "shares_of_the_highest_filled_state_percent": {"Ir 5d": 69, "F 2p": 27, "Tl 6s": 3, "the rest": 1}, "shares_of_the_lowest_empty_state_percent": {"F 2p": 23, "Ir 5d": 13, "Tl 6p": 12, "the rest": 52}}, "structure": {"cell": {"a": 6.008, "c": 10.656}, "sites": [["Tl", "2b", 0, 0, 0], ["Hg", "2c", "1/3", "2/3", 0.25], ["Ir", "2d", "2/3", "1/3", 0.25], ["F", "12i", 0.0454, 0.3875, 0.6529]], "relaxed_in": "r²SCAN", "starting_structure": "a calculated one from the Alexandria database"}, "ground_state": {"method": "r²SCAN", "program": "our DFT code", "energy_above_hull_meV_per_atom": 44, "magnetic_order": "none"}, "notes_on_the_results": {"notes": ["The rest of the states lies in shells that aren't named, such as most elements' outer s, or in no orbital, as between the atoms. At the conduction-band bottom it is so large that the named shells are a poor description. Most metals' empty p shells aren't projected on, so their neighbours' counts and shares take in part of that weight."]}, "run_times": {"this_property": ["Our DFT code, r²SCAN single point with density of states (18 atoms, 75 k-points, 726-point k-mesh for the density of states): 26 s on 16 vCPUs (Intel Xeon)."]}}